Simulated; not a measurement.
{"subject": "A step of wet etching: the Ge–Sn bond of GeF₃–SnH₃, attacked in water by water, with 3 further water molecules", "context": "The cluster is a free molecule that stands for one site of GeSn, with no lattice to hold it. The etchant is met in rinses and every aqueous bath. Clusters and etchants are crossed systematically, so this needn't be a workable etch, and one step's rate isn't a film's etch rate.", "cluster_smiles": "[F][Ge:1]([F])([F])[SnH3:2]", "etchant_smiles": "[OH2:3]", "numbered_atoms": "1 is the centre, 2 leaves it, and 3 or an atom like it attacks. Protons on N, O, S and halogens are free to move, so the names are of the starting forms.", "total_charge": 0, "method": {"search": "A learned potential (OrbMol-v2), with a correction for the solvent that we fitted to DFT, searched at random for the complexes, intermediates and saddles, with protons passing directly or by way of the other molecules. It kept only paths on which the named etchant breaks the named bond, though a water may bind the centre too, and which leave the cluster's other bonds whole. So an attack by another of the molecules, on another bond or on a capping group may be faster. Most of that search ran on a quicker network that we taught to copy the potential, which then refined the lowest. All structures are closed shells, so no path by way of radicals, or of the solid's own electrons and holes, was searched.", "structures_and_vibrations": "B3LYP-D4 in PySCF, in a C-PCM continuum of water with SMD's radii (but at least 2 Å for metals), then converged the lowest candidates, followed each saddle downhill to both its ends by relaxations in short steps, and gave the vibrations, by differences of its forces. Its basis is def2-SVP on H to F, and def2-TZVP on heavier atoms without the main groups' f functions, with diffuse functions on N, chalcogens and halogens. Every structure, vibration and energy here is from DFT or beyond. ", "energies": "Final energies are single points by PySCF, in the def2-TZVPD basis with density fitting, in SMD's continuum of water at 25 °C, with SMD18's radii for Br and I and at least 2 Å for each metal. Elements past Kr have def2's scalar-relativistic core potentials, and there is no other relativity, no spin–orbit coupling and no counterpoise correction. The second continuum is C-PCM, with 1.2 times the van der Waals radii (1.32 Å for H, and at least 2.4 Å for metals) and no surface tensions. The values in a vacuum are on the same structures. There most ions with two or more negative charges don't bind their last electrons, which only the basis holds in. CCSD(T) is a composite estimate of its basis limit in a vacuum, with ωB97M-V's solvation energy added: Hartree–Fock in quadruple zeta, MP2's correlation extrapolated from triple and quadruple zeta (both by PySCF), and Psi4's DLPNO-CCSD(T) less its local MP2 in triple zeta, with its normal cut-offs, but for a tight one on pairs and looser ones on triples. The bases are jun-cc-pV(n+d)Z for H, B to F and Al to Cl, cc-pwCVnZ for the d block, and aug-cc-pwCVnZ less its highest diffuse shell for the heavier p block, with core potentials from Cu on. The d block's outer cores and the heavier p block's d shells are correlated, and other cores are frozen. On 14 small reactions of ours, the local approximation was 0.014 eV (0.6% of their mean size) from canonical CCSD(T) on average, and at most 0.04 eV (3%), and bound every complex a little too weakly.", "charges_and_bond_orders": "Charges, Wiberg's bond orders (both in intrinsic atomic orbitals) and frontier levels are ωB97M-V's in SMD. Atoms are numbered by their lines in that point's own structure, and angles are in degrees.", "free_energies": "A free energy adds to each method's energy the zero-point and thermal terms of a rigid rotor and harmonic oscillator, with Grimme's free-rotor entropy for soft modes, at 1 mol/L. Each state is the lowest arrangement that was found for it, with no symmetry number or entropy of conformers, so values are for one bond. Changes of conformer and of hydrogen bonds, the moves of protons away from an intermediate's centre or within the reactants' and products' complexes, and a metal's uptake of water are all taken to be fast.", "barriers_and_rates": "The barrier is the largest rise in free energy along the path, from the separate reactants, their complex, or any intermediate that is reached before that rise's top. B3LYP-D4, with estimated thermal terms, judges which minima off the path are so reached. But where such a minimum seemed deep enough to raise the barrier, and its way in lay within about 30 kJ/mol of that top, ωB97M-V at 25 °C settles it for all methods. Every method's barrier is along the path that is lowest by ωB97M-V, which needn't be its own lowest. Rates are Eyring's, with no tunnelling or recrossing. The continuum is that of pure water at 25 °C at every temperature, which is a rough stand-in for a hot or concentrated bath, and its own entropy is counted in the energy. Bringing molecules together costs a gas's entropy here, so a barrier from the separate reactants probably grows too fast with temperature, by roughly 15 kJ/mol in 100 K, and these rates give no reliable activation energy."}, "known_errors": "These calculations missed their check against measurements, in every method. On 31 measured rates of molecules in water, ωB97M-V's barriers are 13 kJ/mol (17%) off on average, which is over a hundredfold in rate. It orders 49 of 53 clearly different pairs of molecules' rates rightly, but its differences are about as far off as the measured ones are large. Against 19 etch rates of Si, Ge and their compounds, each taken as one site's barrier, it's 27 kJ/mol (30%) off, and orders only 16 of 21 clear pairs rightly, so it doesn't predict selectivities. Its 22 activation energies are 30 kJ/mol (51%) too low on average. No molecule tested an oxidation, fluoride's attack on Si, or any bond of Si or Ge but Si–O, and nothing tested HfO₂, ZrO₂, a low-k film or any III–V compound but AlN. In our own tests, three new searches in place of the one, with an earlier and less thorough way of following them up, moved 102 barriers by 4 kJ/mol (6%) on average, 13 of them by over 10, and by at most 26. Converging and vibrating the structures again in a triple-zeta basis on every atom moved 21 smaller cases' barriers by 1.2 kJ/mol (1.4%) on average, and by at most 4. The forces leave out the grid's response. Adding it, on a finer grid, moved 34 structures' free energies by 0.3 kJ/mol on average (0.4% of a typical barrier), and by at most 3.", "separate_reactants": {"about": "The zero of every level is the cluster alone at 1 mol/L, and the etchant together with its waters at 13.8 mol/L, which is pure water's 55.3 shared among such clusters, each in the continuum.", "cluster": {"centre": "Ge2", "centre's_charge": 1.38, "centre's_neighbours": [{"atoms": "Ge2–Sn5", "group": "SnH₃, which leaves", "length_ang": 2.672, "bond_order": 0.81, "charge": 0.71}, {"atoms": "Ge2–F1", "group": "F", "length_ang": 1.781, "bond_order": 0.63, "charge": -0.58, "hydrogen_bonds_accepted": 0, "angle_from_the_leaving_atom": 119}, {"atoms": "Ge2–F3", "group": "F", "length_ang": 1.781, "bond_order": 0.63, "charge": -0.58, "hydrogen_bonds_accepted": 0, "angle_from_the_leaving_atom": 119}, {"atoms": "Ge2–F4", "group": "F", "length_ang": 1.781, "bond_order": 0.63, "charge": -0.58, "hydrogen_bonds_accepted": 0, "angle_from_the_leaving_atom": 119}], "highest_filled_eV": -10.815, "lowest_empty_eV": 0.402, "imaginary_modes_counted_as_real_per_cm": ["53i"]}, "etchant_with_its_waters": {"molecules": "4 H₂O", "highest_filled_eV": -11.552}}, "mechanism": "associative: the centre takes a new group, and the bond breaks afterwards", "lowest_path_found": [{"point": "the reactants' complex", "molecules": "GeSnH₃F₃ + 4 H₂O", "free_energy_at_25_C_kJ_per_mol": {"ωB97M-V": 25.5, "PBE0-D3(BJ)": 22.4, "r²SCAN-D4": 22.9, "LC-ωPBE-D3(BJ)": 27.4, "ωB97M-V in C-PCM": 40.5}, "energy_without_thermal_terms_by_ωB97M-V_kJ_per_mol": -23.8, "centre": "Ge2", "centre's_charge": 1.37, "centre's_neighbours": [{"atoms": "Ge2–Sn5", "group": "SnH₃, which leaves", "length_ang": 2.685, "bond_order": 0.79, "charge": 0.71}, {"atoms": "Ge2–F1", "group": "F", "length_ang": 1.778, "bond_order": 0.64, "charge": -0.58, "hydrogen_bonds_accepted": 0, "angle_from_the_leaving_atom": 119}, {"atoms": "Ge2–F3", "group": "F", "length_ang": 1.789, "bond_order": 0.62, "charge": -0.57, "hydrogen_bonds_accepted": 1, "angle_from_the_leaving_atom": 120}, {"atoms": "Ge2–F4", "group": "F", "length_ang": 1.789, "bond_order": 0.62, "charge": -0.57, "hydrogen_bonds_accepted": 1, "angle_from_the_leaving_atom": 119}]}, {"point": "saddle 1", "what": "Between the two ends of its descents, Ge2–O7 forms and Ge2–O9 forms.", "unstable_mode_per_cm": "58i", "that_mode_mostly_changes": ["Ge2–O7", "Ge2–O9"], "free_energy_at_25_C_kJ_per_mol": {"ωB97M-V": 36.9, "PBE0-D3(BJ)": 42.5, "r²SCAN-D4": 32.9, "LC-ωPBE-D3(BJ)": 41.5, "ωB97M-V in C-PCM": 28.0}, "energy_without_thermal_terms_by_ωB97M-V_kJ_per_mol": -10.3, "note": "By ωB97M-V, with the thermal terms, it lies under a neighbouring minimum, and so is no barrier from that side.", "centre": "Ge2", "centre's_charge": 1.33, "centre's_neighbours": [{"atoms": "Ge2–Sn5", "group": "SnH₃, which leaves", "length_ang": 2.644, "bond_order": 0.85, "charge": 0.62}, {"atoms": "Ge2–F1", "group": "F", "length_ang": 1.827, "bond_order": 0.55, "charge": -0.62, "hydrogen_bonds_accepted": 0, "angle_from_the_leaving_atom": 104}, {"atoms": "Ge2–F3", "group": "F", "length_ang": 1.829, "bond_order": 0.55, "charge": -0.62, "hydrogen_bonds_accepted": 0, "angle_from_the_leaving_atom": 103}, {"atoms": "Ge2–F4", "group": "F", "length_ang": 1.793, "bond_order": 0.59, "charge": -0.59, "hydrogen_bonds_accepted": 0, "angle_from_the_leaving_atom": 157}, {"atoms": "Ge2–O7", "group": "OH₂", "length_ang": 2.386, "bond_order": 0.22, "charge": -0.74, "hydrogen_bonds_accepted": 0, "angle_from_the_leaving_atom": 87}, {"atoms": "Ge2–O9", "group": "OH₂", "length_ang": 2.427, "bond_order": 0.2, "charge": -0.75, "hydrogen_bonds_accepted": 0, "angle_from_the_leaving_atom": 86}], "other_imaginary_modes_counted_as_real_per_cm": ["12i"]}, {"point": "intermediate 1", "what": "an adduct", "molecules": "GeSnH₇O₂F₃ + 2 H₂O", "free_energy_at_25_C_kJ_per_mol": {"ωB97M-V": 40.3, "PBE0-D3(BJ)": 44.1, "r²SCAN-D4": 32.3, "LC-ωPBE-D3(BJ)": 42.9, "ωB97M-V in C-PCM": 35.0}, "energy_without_thermal_terms_by_ωB97M-V_kJ_per_mol": -15.3, "centre": "Ge2", "centre's_charge": 1.35, "centre's_neighbours": [{"atoms": "Ge2–Sn5", "group": "SnH₃, which leaves", "length_ang": 2.641, "bond_order": 0.86, "charge": 0.55}, {"atoms": "Ge2–F1", "group": "F", "length_ang": 1.849, "bond_order": 0.52, "charge": -0.64, "hydrogen_bonds_accepted": 0, "angle_from_the_leaving_atom": 96}, {"atoms": "Ge2–F3", "group": "F", "length_ang": 1.846, "bond_order": 0.52, "charge": -0.63, "hydrogen_bonds_accepted": 0, "angle_from_the_leaving_atom": 98}, {"atoms": "Ge2–F4", "group": "F", "length_ang": 1.812, "bond_order": 0.56, "charge": -0.61, "hydrogen_bonds_accepted": 0, "angle_from_the_leaving_atom": 170}, {"atoms": "Ge2–O7", "group": "OH₂", "length_ang": 2.192, "bond_order": 0.3, "charge": -0.71, "hydrogen_bonds_accepted": 0, "angle_from_the_leaving_atom": 93}, {"atoms": "Ge2–O9", "group": "OH₂", "length_ang": 2.206, "bond_order": 0.29, "charge": -0.72, "hydrogen_bonds_accepted": 0, "angle_from_the_leaving_atom": 94}]}, {"point": "saddle 2", "what": "Between the two ends of its descents, Ge2–Sn5 breaks, H14 moves from O6 to O8 and H20 moves from O9 to O7.", "unstable_mode_per_cm": "60i", "that_mode_mostly_changes": ["Ge2–Sn5"], "free_energy_at_25_C_kJ_per_mol": {"ωB97M-V": 171.8, "PBE0-D3(BJ)": 162.8, "r²SCAN-D4": 139.8, "LC-ωPBE-D3(BJ)": 181.1, "ωB97M-V in C-PCM": 167.8}, "energy_without_thermal_terms_by_ωB97M-V_kJ_per_mol": 121.5, "centre": "Ge2", "centre's_charge": 1.88, "centre's_neighbours": [{"atoms": "Ge2–Sn5", "group": "SnH₃, which leaves", "length_ang": 3.803, "bond_order": 0.07, "charge": -0.09}, {"atoms": "Ge2–F1", "group": "F", "length_ang": 1.789, "bond_order": 0.57, "charge": -0.6, "hydrogen_bonds_accepted": 0, "angle_from_the_leaving_atom": 77}, {"atoms": "Ge2–F3", "group": "F", "length_ang": 1.761, "bond_order": 0.62, "charge": -0.58, "hydrogen_bonds_accepted": 0, "angle_from_the_leaving_atom": 173}, {"atoms": "Ge2–F4", "group": "F", "length_ang": 1.801, "bond_order": 0.56, "charge": -0.6, "hydrogen_bonds_accepted": 0, "angle_from_the_leaving_atom": 89}, {"atoms": "Ge2–O6", "group": "OH", "length_ang": 1.815, "bond_order": 0.68, "charge": -0.78, "hydrogen_bonds_accepted": 1, "angle_from_the_leaving_atom": 77}, {"atoms": "Ge2–O9", "group": "OH₂", "length_ang": 1.892, "bond_order": 0.54, "charge": -0.68, "hydrogen_bonds_accepted": 0, "angle_from_the_leaving_atom": 75}], "other_changing_bonds": [{"atoms": "O6–H14", "length_ang": 1.442, "bond_order": 0.23}, {"atoms": "O7–H20", "length_ang": 1.387, "bond_order": 0.27}, {"atoms": "O8–H14", "length_ang": 1.057, "bond_order": 0.59}, {"atoms": "O9–H20", "length_ang": 1.082, "bond_order": 0.55}]}, {"point": "intermediate 2", "what": "an intermediate with the bond broken and a new group on the centre", "molecules": "GeH₂O₂F₃⁻ + SnH₃⁻ + 2 H₃O⁺", "free_energy_at_25_C_kJ_per_mol": {"ωB97M-V": 163.8, "PBE0-D3(BJ)": 152.0, "r²SCAN-D4": 132.3, "LC-ωPBE-D3(BJ)": 168.3, "ωB97M-V in C-PCM": 168.9}, "energy_without_thermal_terms_by_ωB97M-V_kJ_per_mol": 111.6, "centre": "Ge2", "centre's_charge": 1.89, "centre's_neighbours": [{"atoms": "Ge2–Sn5", "group": "SnH₃, which leaves", "length_ang": 4.511, "bond_order": 0, "charge": -0.06}, {"atoms": "Ge2–F1", "group": "F", "length_ang": 1.82, "bond_order": 0.53, "charge": -0.63, "hydrogen_bonds_accepted": 0, "angle_from_the_leaving_atom": 115}, {"atoms": "Ge2–F3", "group": "F", "length_ang": 1.816, "bond_order": 0.53, "charge": -0.62, "hydrogen_bonds_accepted": 0, "angle_from_the_leaving_atom": 65}, {"atoms": "Ge2–F4", "group": "F", "length_ang": 1.772, "bond_order": 0.61, "charge": -0.58, "hydrogen_bonds_accepted": 0, "angle_from_the_leaving_atom": 151}, {"atoms": "Ge2–O6", "group": "OH", "length_ang": 1.813, "bond_order": 0.67, "charge": -0.79, "hydrogen_bonds_accepted": 1, "angle_from_the_leaving_atom": 78}, {"atoms": "Ge2–O9", "group": "OH", "length_ang": 1.811, "bond_order": 0.67, "charge": -0.78, "hydrogen_bonds_accepted": 1, "angle_from_the_leaving_atom": 53}]}, {"point": "saddle 3", "what": "Between the two ends of its descents, H17 moves from O8 to Sn5.", "unstable_mode_per_cm": "574i", "that_mode_mostly_changes": ["Sn5–H17", "O8–H17"], "free_energy_at_25_C_kJ_per_mol": {"ωB97M-V": 171.2, "PBE0-D3(BJ)": 162.1, "r²SCAN-D4": 139.5, "LC-ωPBE-D3(BJ)": 172.3, "ωB97M-V in C-PCM": 175.6}, "energy_without_thermal_terms_by_ωB97M-V_kJ_per_mol": 128.4, "centre": "Ge2", "centre's_charge": 1.89, "centre's_neighbours": [{"atoms": "Ge2–Sn5", "group": "SnH₃, which leaves", "length_ang": 5.431, "bond_order": 0, "charge": -0.01}, {"atoms": "Ge2–F1", "group": "F", "length_ang": 1.772, "bond_order": 0.62, "charge": -0.58, "hydrogen_bonds_accepted": 0, "angle_from_the_leaving_atom": 114}, {"atoms": "Ge2–F3", "group": "F", "length_ang": 1.825, "bond_order": 0.53, "charge": -0.63, "hydrogen_bonds_accepted": 0, "angle_from_the_leaving_atom": 147}, {"atoms": "Ge2–F4", "group": "F", "length_ang": 1.81, "bond_order": 0.54, "charge": -0.62, "hydrogen_bonds_accepted": 0, "angle_from_the_leaving_atom": 34}, {"atoms": "Ge2–O7", "group": "OH", "length_ang": 1.821, "bond_order": 0.65, "charge": -0.79, "hydrogen_bonds_accepted": 1, "angle_from_the_leaving_atom": 97}, {"atoms": "Ge2–O9", "group": "OH", "length_ang": 1.808, "bond_order": 0.69, "charge": -0.81, "hydrogen_bonds_accepted": 1, "angle_from_the_leaving_atom": 56}], "other_changing_bonds": [{"atoms": "Sn5–H17", "length_ang": 2.115, "bond_order": 0.44}, {"atoms": "O8–H17", "length_ang": 1.149, "bond_order": 0.47}]}, {"point": "the products' complex", "molecules": "GeH₂O₂F₃⁻ + SnH₄ + H₃O⁺ + H₂O", "free_energy_at_25_C_kJ_per_mol": {"ωB97M-V": 42.6, "PBE0-D3(BJ)": 47.6, "r²SCAN-D4": 27.0, "LC-ωPBE-D3(BJ)": 34.1, "ωB97M-V in C-PCM": 44.8}, "energy_without_thermal_terms_by_ωB97M-V_kJ_per_mol": -5.5, "centre": "Ge2", "centre's_charge": 1.87, "centre's_neighbours": [{"atoms": "Ge2–Sn5", "group": "SnH₄, which leaves", "length_ang": 4.525, "bond_order": 0, "charge": 0.64}, {"atoms": "Ge2–F1", "group": "F", "length_ang": 1.819, "bond_order": 0.53, "charge": -0.63, "hydrogen_bonds_accepted": 0}, {"atoms": "Ge2–F3", "group": "F", "length_ang": 1.834, "bond_order": 0.52, "charge": -0.63, "hydrogen_bonds_accepted": 0}, {"atoms": "Ge2–F4", "group": "F", "length_ang": 1.779, "bond_order": 0.61, "charge": -0.58, "hydrogen_bonds_accepted": 0}, {"atoms": "Ge2–O7", "group": "OH", "length_ang": 1.813, "bond_order": 0.67, "charge": -0.81, "hydrogen_bonds_accepted": 1}, {"atoms": "Ge2–O9", "group": "OH", "length_ang": 1.799, "bond_order": 0.71, "charge": -0.83, "hydrogen_bonds_accepted": 1}]}], "barrier": {"at_25_C_kJ_per_mol": {"ωB97M-V": 171.8, "PBE0-D3(BJ)": 162.8, "r²SCAN-D4": 139.8, "LC-ωPBE-D3(BJ)": 181.1, "ωB97M-V in C-PCM": 175.6}, "range_over_the_methods_kJ_per_mol": 41.3, "that_range_as_percent_of_ωB97M-V's_barrier": 24, "by_ωB97M-V_it_runs": "from the separate reactants to saddle 2", "its_parts_by_ωB97M-V_kJ_per_mol": {"energy_in_a_vacuum": 150.6, "the_continuum": -29.1, "zero_point_energy": -0.6, "thermal_enthalpy": -5.8, "minus_T_times_entropy": 56.7}, "the_same_rise_by_the_structures'_B3LYP-D4_kJ_per_mol": 193.2}, "rates": [{"celsius": 25, "barrier_by_ωB97M-V_kJ_per_mol": 171.8, "log10_of_the_rate_per_second_in_pure_water": {"ωB97M-V": -17.3, "PBE0-D3(BJ)": -15.7, "r²SCAN-D4": -11.7, "LC-ωPBE-D3(BJ)": -18.9, "ωB97M-V in C-PCM": -18.0}}, {"celsius": 80, "barrier_by_ωB97M-V_kJ_per_mol": 182.5, "log10_of_the_rate_per_second_in_pure_water": {"ωB97M-V": -14.1, "PBE0-D3(BJ)": -12.8, "r²SCAN-D4": -9.4, "LC-ωPBE-D3(BJ)": -15.5, "ωB97M-V in C-PCM": -14.7}}, {"celsius": 160, "barrier_by_ωB97M-V_kJ_per_mol": 198.2, "log10_of_the_rate_per_second_in_pure_water": {"ωB97M-V": -10.9, "PBE0-D3(BJ)": -9.9, "r²SCAN-D4": -7.1, "LC-ωPBE-D3(BJ)": -12.1, "ωB97M-V in C-PCM": -11.3}}], "another_path": {"mechanism": "associative: the centre takes a new group, and the bond breaks afterwards", "points": ["the reactants' complex", "saddle 1", "intermediate 1", {"point": "saddle 4", "what": "Between the two ends of its descents, Ge2–Sn5 breaks and H14 moves from O6 to O8.", "unstable_mode_per_cm": "77i", "that_mode_mostly_changes": ["Ge2–Sn5"], "free_energy_at_25_C_kJ_per_mol": {"ωB97M-V": 176.7, "PBE0-D3(BJ)": 169.3, "r²SCAN-D4": 149.6, "LC-ωPBE-D3(BJ)": 189.7, "ωB97M-V in C-PCM": 184.9}, "energy_without_thermal_terms_by_ωB97M-V_kJ_per_mol": 114.6, "centre": "Ge2", "centre's_charge": 1.87, "centre's_neighbours": [{"atoms": "Ge2–Sn5", "group": "SnH₃, which leaves", "length_ang": 3.725, "bond_order": 0.1, "charge": -0.11}, {"atoms": "Ge2–F1", "group": "F", "length_ang": 1.796, "bond_order": 0.57, "charge": -0.6, "hydrogen_bonds_accepted": 0, "angle_from_the_leaving_atom": 86}, {"atoms": "Ge2–F3", "group": "F", "length_ang": 1.763, "bond_order": 0.61, "charge": -0.58, "hydrogen_bonds_accepted": 0, "angle_from_the_leaving_atom": 176}, {"atoms": "Ge2–F4", "group": "F", "length_ang": 1.773, "bond_order": 0.61, "charge": -0.57, "hydrogen_bonds_accepted": 0, "angle_from_the_leaving_atom": 73}, {"atoms": "Ge2–O6", "group": "OH", "length_ang": 1.802, "bond_order": 0.7, "charge": -0.79, "hydrogen_bonds_accepted": 1, "angle_from_the_leaving_atom": 75}, {"atoms": "Ge2–O9", "group": "OH₂", "length_ang": 1.982, "bond_order": 0.43, "charge": -0.67, "hydrogen_bonds_accepted": 0, "angle_from_the_leaving_atom": 89}], "other_changing_bonds": [{"atoms": "O6–H14", "length_ang": 1.538, "bond_order": 0.17}, {"atoms": "O8–H14", "length_ang": 1.029, "bond_order": 0.65}]}, {"point": "intermediate 3", "what": "an intermediate with the bond broken and a new group on the centre", "molecules": "GeH₃O₂F₃ + SnH₃⁻ + H₃O⁺ + H₂O", "free_energy_at_25_C_kJ_per_mol": {"ωB97M-V": 152.6, "PBE0-D3(BJ)": 139.2, "r²SCAN-D4": 118.9, "LC-ωPBE-D3(BJ)": 164.9, "ωB97M-V in C-PCM": 153.7}, "energy_without_thermal_terms_by_ωB97M-V_kJ_per_mol": 94.8, "centre": "Ge2", "centre's_charge": 1.92, "centre's_neighbours": [{"atoms": "Ge2–Sn5", "group": "SnH₃, which leaves", "length_ang": 5.387, "bond_order": 0, "charge": 0.01}, {"atoms": "Ge2–F1", "group": "F", "length_ang": 1.763, "bond_order": 0.62, "charge": -0.57, "hydrogen_bonds_accepted": 0, "angle_from_the_leaving_atom": 117}, {"atoms": "Ge2–F3", "group": "F", "length_ang": 1.798, "bond_order": 0.57, "charge": -0.6, "hydrogen_bonds_accepted": 0, "angle_from_the_leaving_atom": 151}, {"atoms": "Ge2–F4", "group": "F", "length_ang": 1.761, "bond_order": 0.62, "charge": -0.57, "hydrogen_bonds_accepted": 0, "angle_from_the_leaving_atom": 82}, {"atoms": "Ge2–O7", "group": "OH", "length_ang": 1.786, "bond_order": 0.72, "charge": -0.81, "hydrogen_bonds_accepted": 1, "angle_from_the_leaving_atom": 65}, {"atoms": "Ge2–O9", "group": "OH₂", "length_ang": 1.95, "bond_order": 0.46, "charge": -0.67, "hydrogen_bonds_accepted": 0, "angle_from_the_leaving_atom": 33}]}, {"point": "saddle 5", "what": "Between the two ends of its descents, H14 moves from O6 to Sn5.", "unstable_mode_per_cm": "1293i", "that_mode_mostly_changes": ["O6–H14", "Sn5–H14"], "free_energy_at_25_C_kJ_per_mol": {"ωB97M-V": 156.7, "PBE0-D3(BJ)": 147.8, "r²SCAN-D4": 127.2, "LC-ωPBE-D3(BJ)": 157.9, "ωB97M-V in C-PCM": 148.9}, "energy_without_thermal_terms_by_ωB97M-V_kJ_per_mol": 111.6, "centre": "Ge2", "centre's_charge": 1.92, "centre's_neighbours": [{"atoms": "Ge2–Sn5", "group": "SnH₃, which leaves", "length_ang": 4.877, "bond_order": 0, "charge": 0.14}, {"atoms": "Ge2–F1", "group": "F", "length_ang": 1.763, "bond_order": 0.62, "charge": -0.57, "hydrogen_bonds_accepted": 0, "angle_from_the_leaving_atom": 123}, {"atoms": "Ge2–F3", "group": "F", "length_ang": 1.799, "bond_order": 0.57, "charge": -0.6, "hydrogen_bonds_accepted": 0, "angle_from_the_leaving_atom": 142}, {"atoms": "Ge2–F4", "group": "F", "length_ang": 1.762, "bond_order": 0.62, "charge": -0.57, "hydrogen_bonds_accepted": 0, "angle_from_the_leaving_atom": 85}, {"atoms": "Ge2–O7", "group": "OH₂", "length_ang": 1.963, "bond_order": 0.44, "charge": -0.67, "hydrogen_bonds_accepted": 0, "angle_from_the_leaving_atom": 43}, {"atoms": "Ge2–O9", "group": "OH", "length_ang": 1.779, "bond_order": 0.75, "charge": -0.82, "hydrogen_bonds_accepted": 1, "angle_from_the_leaving_atom": 56}], "other_changing_bonds": [{"atoms": "Sn5–H14", "length_ang": 1.987, "bond_order": 0.57}, {"atoms": "O6–H14", "length_ang": 1.257, "bond_order": 0.36}]}, "the products' complex"], "barrier_at_25_C_kJ_per_mol": {"ωB97M-V": 176.7, "PBE0-D3(BJ)": 169.3, "r²SCAN-D4": 149.6, "LC-ωPBE-D3(BJ)": 189.7, "ωB97M-V in C-PCM": 184.9}}, "other_minima": [{"point": "intermediate 4", "what": "an adduct", "molecules": "GeSnH₄OF₃⁻ + H₃O⁺ + 2 H₂O", "free_energy_at_25_C_kJ_per_mol": {"ωB97M-V": 30.2, "PBE0-D3(BJ)": 25.8, "r²SCAN-D4": 14.0, "LC-ωPBE-D3(BJ)": 28.6, "ωB97M-V in C-PCM": 24.8}, "energy_without_thermal_terms_by_ωB97M-V_kJ_per_mol": -25.9, "centre": "Ge2", "centre's_charge": 1.34, "centre's_neighbours": [{"atoms": "Ge2–Sn5", "group": "SnH₃, which leaves", "length_ang": 2.626, "bond_order": 0.87, "charge": 0.6}, {"atoms": "Ge2–F1", "group": "F", "length_ang": 1.821, "bond_order": 0.56, "charge": -0.57, "hydrogen_bonds_accepted": 1, "angle_from_the_leaving_atom": 122}, {"atoms": "Ge2–F3", "group": "F", "length_ang": 1.926, "bond_order": 0.43, "charge": -0.63, "hydrogen_bonds_accepted": 1, "angle_from_the_leaving_atom": 94}, {"atoms": "Ge2–F4", "group": "F", "length_ang": 1.894, "bond_order": 0.47, "charge": -0.66, "hydrogen_bonds_accepted": 0, "angle_from_the_leaving_atom": 95}, {"atoms": "Ge2–O9", "group": "OH", "length_ang": 1.836, "bond_order": 0.69, "charge": -0.81, "hydrogen_bonds_accepted": 1, "angle_from_the_leaving_atom": 130}], "imaginary_modes_counted_as_real_per_cm": ["22i"]}], "net_reaction": {"about": "That bond's reaction with the neutral reagent, between separate molecules in the continuum with no explicit water, each at 1 mol/L but for water, which is pure. Against eight measured equilibria, ωB97M-V's net reactions are 28 kJ/mol (109%) too favourable for the four in which HF replaces a borate's OH, and 6 (47%) off on average for the rest.", "smiles": "O + [F][Ge]([F])([F])[SnH3] >> [OH][Ge]([F])([F])[F] + [SnH4]", "free_energy_at_25_C_kJ_per_mol": {"ωB97M-V": 50.0, "PBE0-D3(BJ)": 55.5, "r²SCAN-D4": 43.6, "LC-ωPBE-D3(BJ)": 45.9, "CCSD(T)": 48.6, "ωB97M-V in C-PCM": 32.6}, "energy_without_thermal_terms_by_ωB97M-V_kJ_per_mol": 69.4}, "other_saddles_or_held_points": {"about": "These are the structures' own B3LYP-D4 energies, with no thermal terms, above the reactants' complex. None is on the paths above.", "list": [{"between": ["the reactants' complex", "intermediate 4"], "is_a_saddle": false, "energy_kJ_per_mol": 159.1, "changing_bonds_ang": ["Ge–O 3.86"]}, {"between": ["intermediate 3", "an adduct"], "is_a_saddle": true, "energy_kJ_per_mol": 159.2, "changing_bonds_ang": ["Ge–Sn 3.52", "Ge–O 1.97", "O–H 1.04", "O–H 1.50"]}, {"between": ["the reactants' complex", "intermediate 3"], "is_a_saddle": true, "energy_kJ_per_mol": 169.4, "changing_bonds_ang": ["Ge–Sn 3.65", "Ge–O 1.97", "O–H 1.04", "O–H 1.49"]}]}, "starts_in_the_search": 8137, "series": ["MF₃–M′H₃, in which what changes is the elements M and M′", "GeF₃–SnH₃ with each etchant"], "structures_ang": {"the separate cluster": ["F -0.847 2.278 -0.746", "Ge 0.200 1.126 0.120", "F 0.111 1.844 1.748", "F 1.783 1.776 -0.376", "Sn -0.265 -1.490 -0.158", "H 0.107 -1.752 -1.793", "H 0.819 -2.170 0.957", "H -1.908 -1.612 0.249"], "the reactants' complex": ["F -3.415 -1.032 -1.932", "Ge -1.894 -0.626 -1.105", "F -2.579 -0.233 0.500", "F -1.711 1.044 -1.721", "Sn 0.173 -2.330 -1.283", "O -0.723 1.204 2.176", "O 1.555 -0.358 2.022", "O 0.100 2.574 -0.088", "O 2.332 0.981 -0.253", "H 1.351 -1.391 -2.061", "H 0.465 -2.709 0.344", "H -0.500 -3.578 -2.216", "H -1.440 0.683 1.775", "H -0.229 2.170 0.753", "H 1.314 -1.262 1.765", "H 0.054 0.593 2.188", "H 2.216 0.395 -1.017", "H -0.513 2.233 -0.763", "H 1.897 0.055 1.190", "H 1.547 1.587 -0.276"], "saddle 1": ["F 0.503 3.332 0.704", "Ge 0.310 1.575 1.168", "F -0.221 1.946 2.879", "F 2.033 1.440 1.649", "Sn -1.941 0.861 -0.019", "O -0.194 -2.483 0.036", "O 1.416 1.108 -0.893", "O 0.760 -1.208 -2.225", "O 0.434 -0.709 1.977", "H -2.838 2.313 -0.123", "H -2.684 -0.274 1.014", "H -1.576 0.223 -1.553", "H 0.113 -2.079 -0.808", "H -1.158 -2.539 -0.053", "H 2.371 1.061 -0.724", "H 1.189 0.265 -1.358", "H 0.072 -1.020 -2.884", "H 0.184 -1.367 1.272", "H 1.476 -1.640 -2.718", "H -0.249 -0.806 2.660"], "intermediate 1": ["F 0.382 3.241 0.532", "Ge 0.323 1.476 1.078", "F -0.387 1.834 2.744", "F 1.992 1.669 1.754", "Sn -1.928 0.859 -0.157", "O -0.237 -2.435 0.121", "O 1.544 0.895 -0.647", "O 0.640 -1.153 -2.165", "O 0.665 -0.584 1.793", "H -2.963 2.209 0.056", "H -2.618 -0.529 0.568", "H -1.647 0.592 -1.822", "H 0.031 -2.059 -0.749", "H -1.206 -2.393 0.121", "H 2.452 0.677 -0.377", "H 1.224 0.136 -1.205", "H -0.077 -0.844 -2.743", "H 0.286 -1.294 1.190", "H 1.282 -1.585 -2.751", "H 0.242 -0.710 2.658"], "saddle 2": ["F -0.812 0.849 -1.373", "Ge -1.618 -0.584 -0.667", "F -3.070 -0.516 -1.660", "F -2.149 -1.942 0.388", "Sn 1.530 -0.273 1.445", "O -0.433 -1.658 -1.528", "O -0.798 2.609 1.219", "O 1.868 -0.880 -2.113", "O -2.086 0.550 0.773", "H 1.573 1.538 1.608", "H 2.707 -0.141 0.035", "H 2.919 -0.438 2.571", "H -0.441 -2.564 -1.174", "H 0.897 -1.233 -1.890", "H -1.100 3.042 2.035", "H 0.125 2.306 1.405", "H 2.407 -1.628 -2.434", "H 2.266 -0.575 -1.221", "H -2.260 0.081 1.609", "H -1.523 1.453 0.972"], "intermediate 2": ["F -2.288 1.222 -1.532", "Ge -1.945 -0.295 -0.588", "F -1.595 -1.817 0.339", "F -3.662 -0.728 -0.659", "Sn 2.071 -0.375 1.465", "O -0.855 -0.895 -1.907", "O 0.174 2.626 0.499", "O 1.307 -2.039 -1.409", "O -1.404 0.732 0.801", "H 2.184 1.430 1.243", "H 3.186 -0.331 2.853", "H 0.604 -0.222 2.491", "H -0.771 -0.249 -2.630", "H 0.381 -1.572 -1.628", "H 1.049 2.202 0.792", "H 0.270 2.859 -0.445", "H 1.139 -2.982 -1.218", "H 1.654 -1.617 -0.543", "H -0.952 0.206 1.494", "H -0.549 1.845 0.581"], "saddle 3": ["F 1.941 -2.033 -2.536", "Ge 0.484 -1.306 -1.838", "F -0.534 -2.442 -2.841", "F 1.520 -0.175 -0.877", "Sn 1.317 0.994 3.011", "O -1.340 1.702 -1.033", "O -0.278 0.138 -2.644", "O -1.139 0.007 1.103", "O -0.219 -1.933 -0.294", "H 1.114 2.193 4.298", "H 2.224 -0.179 3.976", "H 2.722 1.757 2.251", "H -0.808 -0.834 0.602", "H -1.336 1.192 -0.177", "H -0.920 -0.133 -3.324", "H -0.875 1.073 -1.763", "H -0.300 0.353 1.808", "H -0.788 2.497 -0.904", "H -1.915 -0.234 1.645", "H -0.869 -2.637 -0.461"], "the products' complex": ["F 0.013 0.903 -2.826", "Ge 1.105 1.165 -1.396", "F 2.235 1.499 0.011", "F 2.167 2.151 -2.427", "Sn 0.471 -0.898 2.582", "O -1.101 -1.745 -0.832", "O -0.272 1.970 -0.535", "O -2.280 0.386 -0.382", "O 1.351 -0.613 -1.272", "H 0.845 -0.944 4.254", "H 1.873 -1.294 1.681", "H -0.757 -2.045 2.249", "H -0.170 -1.441 -0.998", "H -0.072 0.667 2.162", "H -0.006 2.230 0.364", "H -1.528 1.086 -0.440", "H -2.915 0.573 -1.097", "H -1.062 -2.262 -0.011", "H -1.811 -0.566 -0.580", "H 1.915 -0.823 -0.508"], "saddle 4": ["F -1.980 -1.286 2.469", "Ge -0.682 -0.113 2.065", "F -0.148 0.144 3.726", "F -1.863 1.185 1.816", "Sn -1.879 -0.391 -1.452", "O 0.367 -1.376 1.322", "O 1.312 1.350 -1.074", "O 1.522 -1.221 -0.962", "O 0.700 1.171 1.458", "H -2.963 -0.584 -2.868", "H -0.640 -1.510 -2.213", "H -1.056 1.039 -2.218", "H -0.092 -2.234 1.338", "H 1.119 -1.302 -0.018", "H 1.940 2.028 -1.370", "H 0.496 1.437 -1.621", "H 0.749 -1.453 -1.565", "H 1.630 -0.219 -1.092", "H 0.912 1.257 0.469", "H 0.558 2.076 1.788"], "intermediate 3": ["F 0.324 -1.534 2.805", "Ge 0.283 0.178 2.386", "F 1.295 0.599 3.812", "F -1.044 1.176 2.973", "Sn -1.904 1.465 -2.365", "O -0.148 -1.844 -1.078", "O 1.429 0.853 1.194", "O 1.510 0.133 -1.273", "O -0.928 -0.344 0.951", "H -0.075 1.567 -2.455", "H -1.795 1.404 -0.542", "H -1.822 -0.348 -2.452", "H -0.060 -2.803 -1.205", "H -0.835 -1.519 -1.707", "H 2.238 1.204 1.606", "H 1.523 0.450 -0.302", "H 0.873 0.759 -1.767", "H 1.013 -0.752 -1.253", "H -1.270 0.404 0.358", "H -0.608 -1.049 0.313"], "saddle 5": ["F 0.607 1.171 -2.914", "Ge 0.823 1.767 -1.269", "F 2.193 2.813 -1.783", "F -0.104 3.165 -0.731", "Sn -1.086 -0.441 2.639", "O 1.112 -1.683 0.635", "O -0.793 0.730 -0.858", "O -0.655 -1.824 -1.445", "O 1.760 0.819 -0.090", "H -2.598 -1.154 3.166", "H -1.778 0.852 1.621", "H -0.731 0.544 4.045", "H 0.521 -1.935 -0.120", "H 0.292 -1.340 1.524", "H -0.770 -0.250 -1.104", "H -1.124 0.794 0.072", "H -0.342 -2.013 -2.345", "H 1.465 -0.790 0.363", "H -1.483 -2.322 -1.345", "H 2.691 1.099 -0.059"], "intermediate 4": ["F 0.457 -1.452 -0.842", "Ge 0.686 -0.734 0.816", "F -1.196 -0.330 0.775", "F 2.548 -0.998 0.596", "Sn 0.521 -2.176 3.005", "O -2.491 1.363 -0.784", "O 0.564 0.171 -3.050", "O -0.139 2.078 -1.476", "O 0.965 1.069 0.613", "H 1.255 -3.680 2.665", "H 1.381 -1.336 4.218", "H -1.125 -2.358 3.418", "H -2.124 0.709 -0.137", "H -2.986 2.009 -0.256", "H -0.100 -0.080 -3.711", "H 0.534 -0.535 -2.369", "H 0.118 1.388 -2.190", "H -1.132 1.902 -1.266", "H 0.343 1.749 -0.630", "H 1.922 1.241 0.604"]}, "run_times": ["search by a learned potential (OrbMol-v2) plus a model of solvation, 2 runs (12 to 20 atoms): 287 to 969 s each on 16 vCPUs (AMD EPYC, Intel Xeon).", "convergence of saddles, with the descents to their ends, by B3LYP-D4 in C-PCM water, in PySCF, 11 runs (20 atoms): 237 to 1,735 s each on 8 vCPUs (AMD EPYC, Intel Xeon).", "relaxation of the lowest candidates by B3LYP-D4 in C-PCM water, in PySCF, 7 runs (20 atoms): 246 to 398 s each on 8 vCPUs (AMD EPYC, Intel Xeon).", "vibrations by B3LYP-D4 in C-PCM water, in PySCF, 11 runs (20 atoms): 396 to 714 s each on 16 vCPUs (AMD EPYC, Intel Xeon).", "def2-TZVPD single points in PySCF, in four functionals in SMD water, and in ωB97M-V also in C-PCM and a vacuum, 19 runs (3 to 20 atoms): 18 to 651 s each on 4 vCPUs (AMD EPYC, Intel Xeon).", "search by a learned potential (OrbMol-v2) plus a model of solvation, 4 runs (3 to 8 atoms): 10 to 133 s each on 4 vCPUs (AMD EPYC).", "relaxation of the lowest candidates by B3LYP-D4 in C-PCM water, in PySCF, 5 runs (3 to 12 atoms): 13 to 182 s each on 4 vCPUs (AMD EPYC).", "vibrations by B3LYP-D4 in C-PCM water, in PySCF, 5 runs (3 to 12 atoms): 7 to 235 s each on 4 vCPUs (AMD EPYC, Intel Xeon)."]}